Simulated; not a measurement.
{"material": "A free film of α (corundum, R-3c) Al2O3 with (01-12) faces, 8 layers of cations thick, at its crystal's own lattice, with 1 × (HF taken up) on each face of the cell", "series": ["A free film of α (corundum, R-3c) Al2O3 with (01-12) faces, 8 layers of cations thick, at its crystal's own lattice, with both faces ended alike. What changes is the ending.", "A free film of a compound in the phase α (corundum, R-3c) with (01-12) faces, 8 layers of cations thick, at its crystal's own lattice, with 1 × (HF taken up) on each face of the cell. What changes is the compound.", "A free film of α (corundum, R-3c) Al2O3 with (01-12) faces, 8 layers of cations thick, at its crystal's own lattice, with n × (HF taken up) on each face of the cell. What changes is the number n."], "method": "Plane-wave PAW DFT in VASP 6.6.1, with static nuclei and a 600 eV cutoff, on a neutral periodic film of Al16O24F2H2 with 14 Å of vacuum and a dipole correction. It was cut from the crystal's r²SCAN+rVV10 structure (indexed on a cell of 4.750, 4.750 and 12.963 Å at 90.0°, 90.0° and 120.0°), with a face of 4.750 × 5.118 Å at 90.0°. Energies are on a 3×3 k-mesh. Levels are on a 4×4 one with Γ, which can miss a band's edge, and so are HSE06's energies, as differences from r²SCAN+rVV10's. One-shot HSE06 is HSE06's energy and levels on r²SCAN+rVV10's orbitals, without self-consistency. There is no vibrational energy, substrate or electrode. The learned potential PET-MAD, with an electrostatic term of ours, relaxed 580 arrangements of a face on 2 cuts of the crystal, with the inside held, and then 37 whole films. It also relaxed 4 starts made from the forms that like films take at another thickness or strain, in a smaller cell or in a like compound. With steps from PET-MAD, r²SCAN+rVV10 relaxed 3 structures, and this is the lowest that keeps the phase. The others ended +0.06 and +0.24 eV from it. No larger cell was searched, and no other phase unless this film or a like one fell into it. Every atom was free, with no symmetry. The other functionals' values are single points on that structure and on its crystal's. By our own marks, a film keeps its phase if at most a twentieth of its middle layers' bonds break, as few are new, and as vectors they lie within 0.35 Å of the crystal's on average. A bond that moves by over 1.2 Å counts as broken.", "known_errors": ["We have no measured energy for this sort of ending.", "The crystals' ionisation energies in HSE06, one-shot or self-consistent, against 9 from photoemission on oxides and GaN: 7% off on average (our mark is 10%), and 3 are too large in size; the changes between them are 71% off (mark 50%), and 24 of 27 go the right way. This missed our marks.", "A search with twice the effort, from another seed, found a lower form, by over 0.02 J/m², in 3 of 34 films with an ending or moved ions that keep their phase. The largest gain was 0.09 J/m², or 8% of their mean surface energy.", "The records give the forms so found, but a film with no such start may have missed as much.", "With hydrogen on the faces, the levels depend on which of several nearly tied arrangements is lowest. In 33 of our first 94 watered films with several forms, those within 0.1 eV of each other differed by over 0.5 eV in the vacuum's step, and by up to 1.9 eV, or 30% of an ionisation energy.", "In PBEsol, Quantum ESPRESSO's energies for each area differ from VASP's by 1.1% on average, in 82 of our bare films.", "On average over the 27 of our bare Al2O3 films that had both, one-shot HSE06 differs from self-consistent HSE06 by 0.2% in the energy for each area, +0.06 eV (+0.8%) in the ionisation energy and -0.01 eV (-0.2%) in the gap."], "thickness_at_the_crystal's_density_nm": 1.39, "r²SCAN+rVV10_phase": "Of the 72 bonds that its middle has as cut, it has broken 0, and it has made 0 new. As vectors they lie 0.02 Å from the crystal's. The coordination there is 5.8. So it keeps its phase.", "energies": {"about": "The film's energy over that of its crystal and the gases, for the area of its two faces, so it's their mean. The cell takes up 2 HF, as free molecules at 0 K.", "surface_energy_J_per_m2": {"r²SCAN+rVV10": 0.585, "r²SCAN": 0.422, "PBEsol": 0.428, "LDA": 0.44, "one-shot HSE06": 0.432, "spread_as_percent_of_the_main_value": 28}, "the_compound's_usual_phase": "α (corundum, R-3c)", "the_film's_energy_over_that_phase's_crystal_and_the_gases_meV_per_cation": {"r²SCAN+rVV10": 111.0, "r²SCAN": 80.0, "PBEsol": 81.3, "LDA": 83.4, "one-shot HSE06": 82.0}, "coverage": "4.11 × (HF taken up) per nm²", "energy_of_the_change_from_the_bare_film_eV": {"for": "each (HF taken up)", "r²SCAN+rVV10": -2.431, "r²SCAN": -2.324, "PBEsol": -2.133, "LDA": -2.419, "one-shot HSE06": -2.077, "methods_agree_on_the_sign": "yes"}}, "r²SCAN+rVV10_stress": {"about": "The film's stress beyond its crystal's, as the mean of its two faces. It's positive where a face would shrink, and x is along the cell's first axis.", "surface_stress_N_per_m": {"xx": 4.0, "yy": 3.44, "xy": 0.01}}, "levels_eV": {"the_top's_vacuum_over_the_bottom's": {"r²SCAN+rVV10": 0.0, "r²SCAN": 0.0, "PBEsol": 0.0, "LDA": 0.0}, "about_the_edges": "Against the vacuum beside each face. The film's own edges are its last filled and first empty levels, wherever in the film they lie. The crystal's edges are those of the bulk, placed by the mean potential at the middle layers' cations, so they leave out surface states and confinement.", "the_film's_own_edges": {"r²SCAN+rVV10": {"top": {"ionisation_energy": 6.66, "electron_affinity": 1.6}, "bottom": {"ionisation_energy": 6.66, "electron_affinity": 1.6}, "gap": 5.06}, "one-shot HSE06": {"top": {"ionisation_energy": 7.53, "electron_affinity": 1.5}, "bottom": {"ionisation_energy": 7.53, "electron_affinity": 1.5}, "gap": 6.03}}, "the_crystal's_edges": {"r²SCAN+rVV10": {"top": {"ionisation_energy": 7.14, "electron_affinity": -0.05}, "bottom": {"ionisation_energy": 7.14, "electron_affinity": -0.05}, "gap": 7.19}, "one-shot HSE06": {"top": {"ionisation_energy": 7.95, "electron_affinity": -0.18}, "bottom": {"ionisation_energy": 7.95, "electron_affinity": -0.18}, "gap": 8.14}}, "change_in_the_crystal's_ionisation_energy_from_the_bare_film_as_the_faces'_mean": {"r²SCAN+rVV10": -0.15, "one-shot HSE06": -0.15, "methods_agree_on_the_sign": "yes"}}, "r²SCAN+rVV10_structure": {"about": "Coordinations are Hoppe's effective ones, with their weighted bond lengths. An anion's charge is Bader's, with its hydrogens'. A face's anions are those down to 1.2 Å under its outer layer of cations.", "space_group_within_0.05_A": "P2", "its_cut_leaves_two_like_faces": true, "the_crystal": {"coordination": 5.8, "bond_A": 1.899, "bader_charge_e": 2.52, "anions": ["6 O on 4 cations at 1.91 Å, -1.68 e"]}, "layers_of_cations_from_the_top": {"coordination": [4.8, 5.8, 5.8, 5.8, 5.8, 5.8, 5.8, 4.8], "bond_A": [1.856, 1.906, 1.9, 1.898, 1.898, 1.9, 1.906, 1.856], "bader_charge_e": [2.52, 2.52, 2.52, 2.52, 2.52, 2.52, 2.52, 2.52]}, "spacings_between_them_A": [1.973, 1.45, 2.051, 1.415, 2.051, 1.45, 1.972], "their_changes_from_the_crystal's_percent": [-4.1, 2.4, -0.3, 0.0, -0.3, 2.5, -4.2], "each_face's_anions_and_any_foreign_ones_inside": {"top": ["1 F on 2 cations at 1.93 Å, -0.89 e", "2 O on 3 cations at 1.86 Å, -1.65 e", "1 OH on 2 cations at 1.92 Å, -0.85 e"], "bottom": ["1 F on 2 cations at 1.93 Å, -0.89 e", "2 O on 3 cations at 1.86 Å, -1.65 e", "1 OH on 2 cations at 1.92 Å, -0.85 e"]}, "cell_A": [[4.75, 0.0, 0.0], [0.0, 5.118, 0.0], [0.0, 0.0, 27.9]], "fractional_positions": {"H": "0.4586 0.0461 0.7499; 0.4575 0.0523 0.2501", "O": "0.3165 0.9082 0.7496; 0.6679 0.2982 0.7132; 0.8289 0.8014 0.7109; 0.3393 0.6073 0.6627; 0.1600 0.1101 0.6624; 0.8050 0.4797 0.6247; 0.6934 0.9808 0.6242; 0.1516 0.8478 0.5864; 0.3475 0.3486 0.5863; 0.6527 0.6815 0.5381; 0.8471 0.1817 0.5381; 0.1933 0.5494 0.5000; 0.3062 0.0494 0.5000; 0.8469 0.9170 0.4619; 0.6525 0.4173 0.4619; 0.3470 0.7500 0.4137; 0.1511 0.2509 0.4136; 0.6928 0.1179 0.3758; 0.8044 0.6190 0.3754; 0.1593 0.9884 0.3376; 0.3386 0.4912 0.3373; 0.8280 0.2970 0.2891; 0.6669 0.8003 0.2868; 0.3155 0.1903 0.2504", "F": "0.1853 0.3969 0.7477; 0.1840 0.7016 0.2523", "Al": "0.0042 0.1167 0.7217; 0.5003 0.6261 0.7214; 0.5075 0.2619 0.6509; 0.9923 0.7615 0.6508; 0.0027 0.1974 0.5989; 0.4968 0.6973 0.5989; 0.4999 0.3314 0.5254; 0.9996 0.8313 0.5254; 0.9995 0.2674 0.4747; 0.4998 0.7673 0.4747; 0.4963 0.4013 0.4012; 0.0022 0.9012 0.4011; 0.9916 0.3371 0.3492; 0.5068 0.8366 0.3491; 0.4994 0.4722 0.2786; 0.0033 0.9818 0.2783"}}, "notes_on_the_results": {"doubts": ["It lies on another cut of the crystal than the one that breaks the fewest bonds, on which it ended higher or left its phase. Like films may lie on either cut, and a difference between them can be mainly due to that.", "The bare film that its change counts from lies on another cut of the crystal, so that change includes rearranging the film from one cut to the other."]}, "run_times": ["a crystal's r²SCAN+rVV10 relaxation in VASP, with steps from PET-MAD (10 atoms): 409 s on 8 vCPUs (AMD EPYC).", "a search of the faces with the learned potential PET-MAD, 7 runs (40 to 44 atoms): 87 to 265 s each on 16 vCPUs (AMD EPYC, Intel Xeon).", "a film's r²SCAN+rVV10 relaxation in VASP, with steps from PET-MAD, 4 runs (40 to 44 atoms): 239 to 539 s each on 16 vCPUs (AMD EPYC, Intel Xeon).", "relaxations with the learned potential PET-MAD, 6 runs (40 to 44 atoms): 17 to 44 s each on 8 vCPUs (AMD EPYC, Intel Xeon).", "a film's single points in VASP, in r²SCAN+rVV10, r²SCAN, PBEsol and the LDA, with Bader's charges by critic2, 2 runs (40 to 44 atoms): 376 to 396 s each on 16 vCPUs (AMD EPYC, Intel Xeon).", "a film's one-shot HSE06 single point in VASP, after one in r²SCAN+rVV10, 2 runs (40 to 44 atoms): 537 to 819 s each on 16 vCPUs (AMD EPYC, Intel Xeon).", "a crystal's single points in VASP, in r²SCAN+rVV10, r²SCAN, PBEsol and the LDA, with Bader's charges by critic2, 2 runs (10 atoms): 185 to 245 s each on 8 vCPUs (AMD EPYC, Intel Xeon).", "a crystal's one-shot HSE06 single point in VASP, after one in r²SCAN+rVV10 (10 atoms): 186 s on 16 vCPUs (AMD EPYC).", "a crystal's one-shot HSE06 single point in VASP, after one in r²SCAN+rVV10 (10 atoms): 212 s on 8 vCPUs (AMD EPYC).", "a molecule's r²SCAN+rVV10 relaxation in VASP, and its single points in the other functionals (2 atoms): 496 s on 16 vCPUs (AMD EPYC)."]}